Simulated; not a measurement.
{"formula": "RuPdAs", "space_group": "F-43m", "property": "optical response and colour of a metal", "method": {"name": "r²SCAN", "program": "dft", "known_error": "In our tests on 21 metals, its reflectance near 633 nm missed the measured one by 4 percentage points in the median, but by 19 to 28 in copper, TiN and AuAl₂, and in an earlier test by 38 in VN."}, "notes": ["The spectrum is that of independent particles, without local fields or spin–orbit coupling. The free electrons' damping isn't calculated, but taken as 0.1 eV. The transitions between bands are smeared by 0.1 eV, and their lifetimes, which would smooth peaks and dips, are left out.", "A reflectance is a flat surface's at normal incidence, and the colour is that of its mirror reflection in daylight. They and ε are means over polarisations. The film is free-standing and has that mean ε, and the sunlight is AM1.5G. The sphere is far smaller than the wavelength, and a value for a range is a mean over photon energy. The dip is the lowest clear local minimum from 390 to 750 nm, and its place is only rough.", "The lowest plasmon is taken as the first energy at which ε₁ rises through zero with an ε₂ under 2, or under 5 if that zero is sharp. The strongest peak of energy loss can lie far higher. Over 8 eV ε₁ often grazes zero, so the plasmon can be many eV wide, and another zero could have counted. Its energy hasn't been tested against measurement."], "structure": {"cell": {"a": 5.745}, "sites": [["Ru", "4a", 0, 0, 0], ["Pd", "4b", 0.5, 0.5, 0.5], ["As", "4c", 0.25, 0.25, 0.25]], "relaxed_in": "r²SCAN", "starting_structure": "a calculated one from the Open Quantum Materials Database"}, "values": {"unscreened_plasma_energy_of_free_electrons_eV": 5.74, "lowest_plasmon_eV": 12.74, "interband_onset_eV": null, "reflectance_percent": {"450 nm": 43, "550 nm": 47, "633 nm": 55, "650 nm": 56}, "permittivity_at_633_nm": {"ε1": -3.9, "ε2": 15}, "dip_in_reflectance": {"wavelength_nm": 400, "reflectance_percent": 39}, "interband_ε2": {"0.5 eV": 17, "0.75 eV": 19, "1 eV": 27, "1.25 eV": 24, "1.5 eV": 22, "2 eV": 14, "3 eV": 10, "5 eV": 8.3}, "plasmonic_quality_−ε1/ε2_at_633_nm": 0.26, "colour_CIELAB": {"L*": 75, "a*": 2, "b*": 5, "C*": 5}, "sunlight_absorbed_by_an_opaque_piece_percent": 42, "daylight_through_a_10_nm_film_percent": 32, "absorption_of_a_small_sphere_in_water_um2_per_um3": {"400 to 700 nm": 19, "700 to 1350 nm": 6.0}, "mean_interband_ε2_from_800_to_2500_nm": 23}, "ground_state": {"method": "r²SCAN", "program": "dft", "energy_above_hull_meV_per_atom": 85, "magnetic_order": "none"}, "notes_on_the_results": {"notes": ["The mean ε₁ first rises through zero at 2.19 eV, but with an ε₂ of 13 that is too damped to count as a plasmon. The lowest zero that is sharp, or has little loss, is the plasmon at 12.74 eV.", "Up to 8 eV, the mean ε₂ of the transitions between bands has a local peak of 28 at 1.1 eV. It is already over 1 at 0.3 eV, the lowest energy that is looked at, so no onset is given. A clear window, in which it stays under 1 just above the plasmon, is looked for only where the plasmon lies under 5 eV.", "The absorption of a small sphere of it in water has no strong, clear peak between 0.5 and 5 eV, but rises to 64 μm² per μm³ by 5 eV. The sphere's plasmon needs ε₁ near −3.5 and a small ε₂."]}, "run_times": {"this_property": ["r²SCAN single point with independent-particle optics (3 atoms, 11×11×11 k-mesh, 51 bands, k·p interpolation between the k-points): 30 s on 4 vCPUs (Intel Xeon)."]}}